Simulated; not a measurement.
{"film": "amorphous GeO₂", "gas": "H₂", "method": "Plane-wave PAW DFT in VASP 6.6.1, at Γ, in fixed periodic cells with one neutral molecule or atom of the gas. The learned potential PET-MAD-S 1.6, with D3, proposed the sites and paths, and chose the optimiser's steps. Any structure here was then relaxed on r²SCAN+rVV10's own forces, with a cutoff of 400 eV and VASP's standard PAW datasets for most non-metals. Those settings also gave the vibrations, and leave multiple bonds such as N₂'s about 1% too long. Energies are single points at those structures, with more accurate datasets and a cutoff of 600 eV, in r²SCAN+rVV10, rev-vdW-DF2, PBE0-D3(BJ) and r²SCAN. The last lacks long-range dispersion, and any of them may prefer another site or path than the first's. Spin is assumed to be absent. Energies have no zero-point or thermal term, unless they say so.", "cells": "The film is modelled by 6 periodic cells, with no surface, which were chosen from 11 for a low energy and a wide gap. First the learned potential PET-MAD-S 1.6 quenched them from the melt at a median of about 60 K/ps, with springs to keep hot anions from pairing. r²SCAN, in an earlier build of our DFT code, then aged each by keeping whichever of over 100 local disturbances lowered it, and r²SCAN+rVV10 relaxed it to zero stress. This case tried 5 of them, with their atoms relaxed again in VASP.", "check_against_measurements": "This case has no verdict of its own. r²SCAN+rVV10's medians, with zero-point energy, were compared with measurements by marks that were set beforehand. Plain, melt-quenched amorphous SiO₂ passes, against silica glass. For He, Ne, H₂, O₂, Ar and N₂ the barriers to diffusion are off by 0.11 eV (14%) on average, and the permeabilities, at 200 to 1,000 °C, by a factor of 5. With Kr too, the permeabilities' activation energies are off by 0.16 eV (19%). Ar's barriers are too high, and O₂'s and N₂'s too low. SiO₂ of ordinary density that was built by bond switching is too open: its permeabilities are about 30 times too high, and their activation energies just miss their mark of 25%. A looser set of four barriers to diffusion, whose real films may differ from these cells, is off by 44%, and misses its mark of 35%. He's in amorphous ZrSiO₄ is within 1%, and water's is too low by under 10% in SiO₂ and by about a quarter in porous SiCOH, but H₂'s in hydrogenated carbon is six times too high. Against membranes that probably have pores or defects, with no mark, the activation energies of He and H₂ in SiC:H are six to eight times too high, and in the most methylated SiCOH, He's is about 20% too high and CO₂'s a third of the measured one. So a deposited film may pass a gas far more easily than these cells do.", "known_errors": "These are of the barrier to permeation in r²SCAN+rVV10, with percentages of the values' mean size. A case's cells scatter by 0.42 eV (37%) on average, as a standard deviation, so a median of five is itself rough. In cells of 22 films, nearly all of light elements, eight k-points or single points in a second code (our DFT code) each moved it by under 0.01 eV (under 1%) on average. Relaxing at the final settings moved it by 0.02 eV (1%), mostly through one cell that fell by a fifth. In the learned potential, eight copies of the cell with one molecule lowered it by 0.04 eV (3%) on average, and by up to 0.12 eV, in the 20 that converged. A harder search from another seed gave the same value, to 0.03 eV, in 24 of 28 cells, a lower one in two, a higher one in one, and no path in one. ", "film_alone": {"atoms_in_a_cell": {"Ge": 36, "O": 72}, "density_g_per_cm3": 3.62, "median_gap_at_Γ_eV": {"r²SCAN+rVV10": 3.68, "rev-vdW-DF2": 3.05, "PBE0-D3(BJ)": 5.77, "r²SCAN": 3.72}}, "definitions": "A cell's path is the lowest that was found on which the gas can go on without end, in any one direction, through the periodic film. A window is a narrow place between two voids, and a top is a maximum of the energy along a path. The barrier to permeation is the highest top's energy minus the free gas's, and is negative where the whole path lies below that. The barrier to diffusion is that top's energy minus the cell's lowest site's, for a gas that has come to equilibrium among the sites. The gas has to stay whole, with no new covalent bond, though it may bind to a metal's ion, and H₂O, NH₃, HF and H₂ to any cation. Nothing here includes pinholes, cracks, grain boundaries, pores wider than a cell or transport after a reaction, any of which can carry far more in a real film. The potential searched the windows, dropping any hop in which the gas reacts, and it alone shows that a path joins up. DFT converged those of its tops that could be the highest, and their rivals, and then relaxed to both sides of the highest. A ring is a loop of the film's bonds at that top. The gas is followed in straight lines from the top to the minima on both sides, and may cross the smallest ring well before or after the top, which counts only if that ring is still whole. A larger ring is also named if one was found around the gas at the top. A top's lowest vibration is taken for the one along the path, and is left out. The gas's vibrations are harmonic, with the film held. One whose force constant is negative or under 0.05 eV/Å² is listed as soft, and is raised to that wherever it's used. The film's strain energy is that of its atoms as they stand, with the gas taken away, minus the relaxed film's. Two of the film's atoms count as bonded up to 0.33 Å beyond their covalent radii's sum, but not a metal to a metal, Si or Ge, nor two cations that only share an edge. A bond is listed as broken or made only if their distance also changes by more than 0.5 Å.", "cells_with_a_value": 5, "doubts": ["Some of these results are doubtful; see the notes after them."], "median_barrier_to_permeation_eV": {"r²SCAN+rVV10": 0.21, "rev-vdW-DF2": 0.28, "PBE0-D3(BJ)": 0.2, "r²SCAN": 0.31}, "methods_with_dispersion_agree_on_that": {"on_the_sign": true, "spread_eV": 0.08, "as_a_percent_of_r²SCAN+rVV10's": 38}, "median_barrier_to_diffusion_eV": {"r²SCAN+rVV10": 0.36, "rev-vdW-DF2": 0.41, "PBE0-D3(BJ)": 0.36, "r²SCAN": 0.36}, "r²SCAN+rVV10's_medians_with_the_gas's_zero-point_energy_eV": {"permeation": 0.33, "diffusion": 0.41}, "rough_permeability": {"about": "By transition-state theory at each cell's highest top alone: (kT/h) × (q_top/q_gas) × exp(−E/kT) × L²/(3V) ÷ RT. E is the barrier to permeation with no zero-point energy, L the path's repeat and V the cell's volume. q_top is the partition function of the gas's vibrations there, less the lowest, and q_gas the free ideal gas's in a unit volume, both from the bottoms of their wells. Every method takes r²SCAN+rVV10's vibrations. For a dilute gas, the flux through a film is this times the difference in pressure, divided by the thickness. It leaves out other paths and tops, tunnelling, the film's own motion and any change in the film on heating. It's therefore uncertain by a power of ten at best, and by many where the barrier is high, the film is cold or the cells differ.", "median_log10_of_mol_per_m_s_Pa": {"25 °C": {"r²SCAN+rVV10": -18.2, "rev-vdW-DF2": -19.2, "PBE0-D3(BJ)": -18.1, "r²SCAN": -19.9}, "200 °C": {"r²SCAN+rVV10": -16.4, "rev-vdW-DF2": -16.9, "PBE0-D3(BJ)": -16.3, "r²SCAN": -17.4}, "400 °C": {"r²SCAN+rVV10": -15.4, "rev-vdW-DF2": -15.8, "PBE0-D3(BJ)": -15.3, "r²SCAN": -16.1}}, "r²SCAN+rVV10's_in_each_cell": {"25 °C": [-18.2, -16.3, -24.4, -17.2, -24.0], "200 °C": [-16.4, -15.0, -20.2, -15.4, -20.0], "400 °C": [-15.4, -14.3, -18.1, -14.5, -18.0]}}, "by_cell": {"cell 1": {"search": "The potential tried 71 windows and relaxed 15 hops among 39 sites, in 13,979 force calls. The path repeats after 12.7 Å. DFT was run at 3 of its 8 tops, and at 1 of rival paths.", "highest_top": {"energy_above_the_free_gas_eV": {"r²SCAN+rVV10": 0.21, "rev-vdW-DF2": 0.27, "PBE0-D3(BJ)": 0.2, "r²SCAN": 0.31}, "r²SCAN+rVV10": {"it_is": "a converged saddle", "zero-point_energy_above_the_free_gas's_eV": 0.12, "gas's_wavenumbers_per_cm": [320, 470, 530, 610, 4400], "gas's_bonds_Å": [0.742], "nearest_contacts_Å": "H···O 2.07, H···O 2.19, H···O 2.42, H···O 2.57, H···O 2.63, H···Ge 2.89", "gas's_Bader_charge": 0.0, "from_its_centre_to_the_untouched_film's_nearest_atom_Å": 2.21, "film's_largest_move_Å": "O 0.23", "film's_strain_energy_eV": 0.07, "film's_bonds_changed": "none", "gas's_atoms_from_its_centre_Å": "H 0.00 -0.12 -0.35; H 0.00 0.12 0.35", "film's_atoms_within_4_Å_of_that_centre": "O -0.70 0.38 2.29; O 0.07 1.11 -2.17; O 0.02 -2.54 0.48; O 1.23 -1.56 -1.86; O 0.92 2.57 0.23; Ge 1.19 2.28 -1.46; O -2.34 -1.96 -0.97; Ge 1.18 -2.93 -0.77; Ge -1.69 -2.84 0.40; Ge -1.52 -1.06 2.91; O -2.39 -2.09 1.82; O 2.80 1.73 -1.86; O -3.76 0.21 0.40; Ge -0.35 1.59 3.52; Ge 0.29 0.60 -3.84; Ge 1.87 3.13 1.60"}}, "barrier_to_diffusion_eV": {"r²SCAN+rVV10": 0.36, "rev-vdW-DF2": 0.4, "PBE0-D3(BJ)": 0.36, "r²SCAN": 0.36}, "the_step_across_that_top_in_r²SCAN+rVV10": {"gas's_move_Å": 5.3, "film's_largest_move_Å": 0.1, "smallest_ring_found_that_the_gas_passes_through": "Ge₈O₈", "top_above_the_minima_on_its_two_sides,_at_the_relaxations'_settings_eV": [0.36, 0.33]}}, "cell 2": {"search": "The potential tried 72 windows and relaxed 22 hops among 42 sites, in 13,995 force calls. The path repeats after 11.8 Å. DFT was run at 2 of its 6 tops, and at 3 of rival paths.", "highest_top": {"energy_above_the_free_gas_eV": {"r²SCAN+rVV10": 0.13, "rev-vdW-DF2": 0.19, "PBE0-D3(BJ)": 0.11, "r²SCAN": 0.22}, "r²SCAN+rVV10": {"it_is": "a converged saddle", "zero-point_energy_above_the_free_gas's_eV": 0.09, "gas's_wavenumbers_per_cm": [240, 320, 400, 530, 4400], "gas's_bonds_Å": [0.742], "nearest_contacts_Å": "H···O 2.49, H···O 2.50, H···O 2.53, H···O 2.56, H···O 2.76, H···Ge 3.00", "gas's_Bader_charge": 0.0, "from_its_centre_to_the_untouched_film's_nearest_atom_Å": 2.31, "film's_largest_move_Å": "O 0.37", "film's_strain_energy_eV": 0.08, "film's_bonds_changed": "none", "gas's_atoms_from_its_centre_Å": "H 0.31 -0.09 -0.19; H -0.31 0.09 0.19", "film's_atoms_within_4_Å_of_that_centre": "O -1.95 -0.81 -1.51; O 2.39 0.34 1.12; O -1.48 -2.00 1.08; O 0.91 2.57 0.21; O 1.86 0.86 -1.89; Ge -2.00 -2.27 -0.56; O 0.66 -1.22 2.78; Ge 2.11 2.03 1.39; Ge 1.44 2.53 -1.45; Ge 2.32 -0.93 2.32; Ge -0.54 -2.45 2.47; O -0.89 -3.41 -1.30; O -2.31 1.78 -2.52; Ge -3.11 0.22 -2.31; O -0.07 0.41 -3.92; O 0.23 2.95 -2.66"}}, "barrier_to_diffusion_eV": {"r²SCAN+rVV10": 0.24, "rev-vdW-DF2": 0.3, "PBE0-D3(BJ)": 0.23, "r²SCAN": 0.26}, "the_step_across_that_top_in_r²SCAN+rVV10": {"gas's_move_Å": 5.7, "film's_largest_move_Å": 0.0, "smallest_ring_found_that_the_gas_passes_through": "Ge₇O₇", "top_above_the_minima_on_its_two_sides,_at_the_relaxations'_settings_eV": [0.24, 0.23]}}, "cell 3": {"search": "The potential tried 74 windows and relaxed 52 hops among 32 sites, in 29,764 force calls. The path repeats after 20.0 Å. DFT was run at 1 of its 9 tops, and at 3 of rival paths.", "highest_top": {"energy_above_the_free_gas_eV": {"r²SCAN+rVV10": 0.55, "rev-vdW-DF2": 0.65, "PBE0-D3(BJ)": 0.52, "r²SCAN": 0.65}, "r²SCAN+rVV10": {"it_is": "a converged saddle", "zero-point_energy_above_the_free_gas's_eV": 0.17, "gas's_wavenumbers_per_cm": [450, 630, 810, 870, 4320], "gas's_bonds_Å": [0.746], "nearest_contacts_Å": "H···O 2.08, H···O 2.11, H···O 2.14, H···O 2.18, H···Ge 2.39, H···Ge 2.56", "gas's_Bader_charge": 0.01, "from_its_centre_to_the_untouched_film's_nearest_atom_Å": 2.15, "film's_largest_move_Å": "O 0.23", "film's_strain_energy_eV": 0.18, "film's_bonds_changed": "none", "gas's_atoms_from_its_centre_Å": "H -0.33 0.18 -0.01; H 0.33 -0.18 0.01", "film's_atoms_within_4_Å_of_that_centre": "O -2.14 -0.51 -0.78; O 1.88 0.62 1.25; O -0.87 1.93 1.02; Ge -1.06 -1.90 -0.94; O 0.64 -1.86 -1.35; Ge 0.56 1.56 1.95; O -0.80 -2.66 0.63; O 1.99 2.00 -1.02; Ge 3.07 1.44 0.24; O -0.14 0.85 3.40; O 0.12 0.70 -3.68; Ge 1.56 -3.30 -0.88; O -2.43 -1.32 2.60; Ge -1.38 3.56 0.62; Ge -3.44 0.12 -1.80; Ge -1.94 -2.86 1.91"}}, "barrier_to_diffusion_eV": {"r²SCAN+rVV10": 0.68, "rev-vdW-DF2": 0.76, "PBE0-D3(BJ)": 0.64, "r²SCAN": 0.68}, "the_step_across_that_top_in_r²SCAN+rVV10": {"gas's_move_Å": 4.7, "film's_largest_move_Å": 0.5, "smallest_ring_found_that_the_gas_passes_through": "Ge₁₀O₁₀", "larger_ring_found_around_the_gas_at_the_top": "Ge₁₁O₁₁", "top_above_the_minima_on_its_two_sides,_at_the_relaxations'_settings_eV": [0.39, 0.52]}}, "cell 4": {"search": "The potential tried 73 windows and relaxed 39 hops among 28 sites, in 20,764 force calls. The path repeats after 11.9 Å. DFT was run at 2 of its 5 tops, and at 3 of rival paths.", "highest_top": {"energy_above_the_free_gas_eV": {"r²SCAN+rVV10": 0.2, "rev-vdW-DF2": 0.28, "PBE0-D3(BJ)": 0.19, "r²SCAN": 0.3}, "r²SCAN+rVV10": {"it_is": "the highest of a few structures that were relaxed across the path, as no saddle converged near the proposed one", "zero-point_energy_above_the_free_gas's_eV": 0.09, "gas's_wavenumbers_per_cm": ["soft", 300, 430, 550, 4420], "gas's_bonds_Å": [0.741], "nearest_contacts_Å": "H···O 2.42, H···O 2.51, H···O 2.60, H···O 2.62, H···Ge 2.90, H···Ge 2.92", "gas's_Bader_charge": 0.0, "from_its_centre_to_the_untouched_film's_nearest_atom_Å": 2.29, "film's_largest_move_Å": "O 0.28", "film's_strain_energy_eV": 0.09, "film's_bonds_changed": "none", "gas's_atoms_from_its_centre_Å": "H -0.23 -0.20 0.21; H 0.23 0.20 -0.21", "film's_atoms_within_4_Å_of_that_centre": "O 1.71 -1.83 -0.33; O -1.77 0.72 -1.78; O 1.15 1.38 1.94; O -2.60 -0.34 0.68; O -1.29 2.67 0.40; Ge 0.60 0.07 2.99; Ge -2.84 -0.48 -1.04; Ge 2.48 -1.53 1.22; O 1.31 -1.47 2.50; O -1.12 -0.21 3.05; Ge -1.93 2.36 -1.20; Ge -2.61 0.31 2.30; O -2.47 -2.10 -1.50; Ge 2.85 1.54 1.52; Ge 1.09 -3.29 -1.08; O 3.47 -0.08 1.21; O 0.18 -2.76 -2.49; O 3.00 2.38 -0.02"}}, "barrier_to_diffusion_eV": {"r²SCAN+rVV10": 0.35, "rev-vdW-DF2": 0.41, "PBE0-D3(BJ)": 0.33, "r²SCAN": 0.35}, "the_step_across_that_top_in_r²SCAN+rVV10": {"gas's_move_Å": 6.4, "film's_largest_move_Å": 0.4, "smallest_ring_found_that_the_gas_passes_through": "Ge₆O₆", "larger_ring_found_around_the_gas_at_the_top": "Ge₉O₉", "top_above_the_minima_on_its_two_sides,_at_the_relaxations'_settings_eV": [0.24, 0.32]}}, "cell 5": {"search": "The potential tried 74 windows and relaxed 39 hops among 39 sites, in 25,693 force calls. The path repeats after 16.4 Å. DFT was run at 2 of its 8 tops, and at 9 of rival paths.", "highest_top": {"energy_above_the_free_gas_eV": {"r²SCAN+rVV10": 0.54, "rev-vdW-DF2": 0.58, "PBE0-D3(BJ)": 0.54, "r²SCAN": 0.64}, "r²SCAN+rVV10": {"it_is": "a converged saddle", "zero-point_energy_above_the_free_gas's_eV": 0.15, "gas's_wavenumbers_per_cm": [450, 490, 690, 840, 4330], "gas's_bonds_Å": [0.746], "nearest_contacts_Å": "H···O 2.09, H···O 2.20, H···O 2.26, H···O 2.37, H···Ge 2.44, H···Ge 2.83", "gas's_Bader_charge": 0.01, "from_its_centre_to_the_untouched_film's_nearest_atom_Å": 2.0, "film's_largest_move_Å": "O 0.43", "film's_strain_energy_eV": 0.24, "film's_bonds_changed": "none", "gas's_atoms_from_its_centre_Å": "H 0.07 0.32 0.18; H -0.07 -0.32 -0.18", "film's_atoms_within_4_Å_of_that_centre": "O -2.06 -0.76 -0.59; O -1.45 0.97 1.64; O 2.30 0.67 0.24; Ge 1.95 0.26 -1.42; O 1.54 -1.47 -1.48; Ge -2.68 0.12 0.81; O 0.95 1.40 -2.29; Ge 2.34 -0.22 1.77; O 1.24 0.48 2.93; O 2.01 -1.97 1.72; O -0.57 -1.03 -3.09; Ge 0.82 -2.06 -2.96; Ge -2.80 -2.33 -0.89; O 0.15 3.12 2.11; Ge -1.26 2.32 2.75; O -1.47 2.85 -2.20; O -3.23 -1.16 1.88; Ge -0.29 2.14 -3.29; O -1.89 -3.46 0.12; O -2.09 3.39 0.31"}}, "barrier_to_diffusion_eV": {"r²SCAN+rVV10": 0.69, "rev-vdW-DF2": 0.74, "PBE0-D3(BJ)": 0.71, "r²SCAN": 0.7}, "the_step_across_that_top_in_r²SCAN+rVV10": {"gas's_move_Å": 3.6, "film's_largest_move_Å": 0.3, "smallest_ring_found_that_the_gas_passes_through": "Ge₉O₉", "top_above_the_minima_on_its_two_sides,_at_the_relaxations'_settings_eV": [0.24, 0.45]}}}, "notes_on_the_results": {"doubts": ["In cell 2, r²SCAN+rVV10 confirmed no saddle at 1 of the path's tops, and slid well aside and below the proposal there, so the value may be too low."]}, "run_times": ["r²SCAN+rVV10 relaxation and vibrations of the free gas, in VASP (2 atoms): 198 s on 16 vCPUs (AMD EPYC).", "single points in r²SCAN+rVV10, then rev-vdW-DF2, then r²SCAN, then PBE0-D3(BJ), in VASP, 16 runs (2 to 110 atoms): 162 to 5,376 s each on 16 vCPUs (AMD EPYC, Intel Xeon).", "r²SCAN+rVV10 relaxation of the film alone, in VASP, 7 runs (108 atoms): 609 to 1,528 s each on 16 vCPUs (AMD EPYC, Intel Xeon).", "the search for sites and paths with the learned potential PET-MAD-S 1.6, 5 runs (110 atoms): 1,505 to 5,921 s each on 16 vCPUs (AMD EPYC, Intel Xeon).", "r²SCAN+rVV10 relaxation of the gas at a site, in VASP, 20 runs (110 atoms): 343 to 1,000 s each on 16 vCPUs (AMD EPYC, Intel Xeon).", "r²SCAN+rVV10 search for the saddle at a top, in VASP, 29 runs (110 atoms): 584 to 4,029 s each on 16 vCPUs (AMD EPYC, Intel Xeon).", "r²SCAN+rVV10 relaxations from both sides of the highest top, in VASP, 5 runs (110 atoms): 2,212 to 4,282 s each on 16 vCPUs (AMD EPYC, Intel Xeon).", "single points in r²SCAN+rVV10, in VASP, 10 runs (108 atoms): 441 to 1,354 s each on 16 vCPUs (AMD EPYC, Intel Xeon).", "r²SCAN+rVV10 vibrations of the gas in the held film, in VASP, 10 runs (110 atoms): 1,008 to 2,310 s each on 16 vCPUs (AMD EPYC, Intel Xeon)."]}